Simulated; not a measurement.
{"formula": "Nd(SO4)(OH)", "space_group": "P2_1/c", "property": "refractive index and optical absorption", "method": {"name": "r²SCAN by independent particles, moved to HSE06's gap, without excitons, local fields, phonons or spin–orbit coupling", "program": "our DFT code"}, "notes": ["The 4f electrons of Nd are held in the core, so every transition from or to them is missing, and the real crystal can absorb light below these onsets.", "The onsets share the error of HSE06's gap. In our tests on 19 crystals other than halides to which it gave over 6 eV, HSE06 missed the measured gap, mostly an edge of absorption, by 0.65 eV on average, and was usually too narrow.", "The remaining notes are on the crystal's structure and ground state.", "Nd is calculated as trivalent, with its 4f electrons held in the core, so their moment and levels are left out. Its PAW file is pslibrary's, regenerated with an added f projector that was set by agreement with VASP.", "The gap in r²SCAN is usually too narrow, but the 4f levels that are left out, above all Pr's and Tb's, can really lie inside a wide gap, and make the real one narrower still."], "values": {"refractive_index_at_long_wavelengths": 1.73, "electronic_permittivity": 2.99, "refractive_index_at_589_nm": 1.74, "refractive_index_at_589_nm_by_polarisation": {"at 21° from c": 1.73, "along b": 1.75, "at 42° from a": 1.75}, "birefringence_at_long_wavelengths": 0.016, "birefringence_at_589_nm": 0.017, "abbe_number": 68, "onset_of_direct_absorption_at_1_per_μm_eV": 7.66, "onset_above_band_gap_eV": 0.28, "onset_of_direct_absorption_at_10_per_μm_eV": 7.85, "direct_absorption_at_589_nm_per_μm": 0, "efficiency_of_an_ideal_solar_cell_0.5_μm_thick_by_direct_absorption_percent": 0.0}, "structure": {"cell": {"a": 4.491, "b": 12.491, "c": 7.043, "beta": 111.34}, "sites": [["Nd", "4e", 0.1642, 0.0644, 0.3019], ["H", "4e", 0.2101, 0.6543, 0.9742], ["S", "4e", 0.4052, 0.1455, 0.8869], ["O", "4e", 0.198, 0.0687, 0.9488], ["O", "4e", 0.2278, 0.2455, 0.8185], ["O", "4e", 0.2363, 0.5852, 0.0413], ["O", "4e", 0.3014, 0.6654, 0.4386], ["O", "4e", 0.4717, 0.0963, 0.7157]], "relaxed_in": "r²SCAN", "starting_structure": "a measured one from the Crystallography Open Database"}, "ground_state": {"method": "r²SCAN", "program": "our DFT code", "energy_above_hull_meV_per_atom": 0, "magnetic_order_without_4f_moments": "none"}, "notes_on_the_results": {"notes": ["Every transition is moved up by 1.19 eV, which makes the least direct gap 7.63 eV, as in HSE06. The band gap in HSE06 is 7.38 eV, and without phonons nothing is absorbed between the two.", "The transition across r²SCAN's least direct gap, at Γ, is forbidden or nearly so: its Kane energy 2|p|²/m is under 0.01 eV. The first transition at that point whose mean Kane energy is 1 eV or more lies 1.02 eV higher.", "Some polarisation reaches 1 per μm at 7.64 eV, and at 7.78 eV all of them do, a spread of 0.13 eV. The first polarisation lies along b and the last at 13° from c, 90° apart.", "Up to 15 eV, the mean ε₂, smoothed, has peaks of 3.8 at 9.4 eV, 3.9 at 10.5 eV and 3.8 at 11.8 eV."], "on_the_method": {"known_error": "We have no test with 4f electrons held in the core, and in our tests on 54 other crystals with direct gaps over 1.2 eV, it missed the refractive index measured below the gap by 3% on average."}}, "run_times": {"this_property": ["Our DFT code, HSE06 single point with band energies (32 atoms, 12 k-points, bands at 6 k-points): 3.1 min on 16 vCPUs (AMD EPYC).", "Our DFT code, r²SCAN single point with independent-particle optics, 2 runs (32 atoms, 48 k-points): 16 s (1 k-point for the optics, 80 empty bands) and 4.2 min (110 empty bands) on 16 vCPUs (AMD EPYC).", "Together these used 2.0 vCPU-hours."]}}